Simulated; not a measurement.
{"formula": "PdPt5Sb2", "space_group": "Pbam", "property": "Bader charges", "method": {"name": "r²SCAN, with Bader's analysis of the density", "program": "our DFT code", "known_error": "In our tests on over 100 crystals, our DFT code's and VASP's mean charges of an element differed by 0.01 e in the median, and by about 0.3 e at most, in perchlorates, where our DFT code's match a calculation with all the electrons."}, "notes": ["Sites are numbered by element in the order of the structure's list, and are given only where an element's atoms differ by 0.05 e or more.", "A Bader charge is not an oxidation state: in a salt it's usually smaller, and in an alloy it also counts how the atoms share the space.", "Our own script averages the atoms' charges, and gives any maximum of the density on a bond between two like atoms of a non-metal or metalloid to those atoms.", "Electrons between the atoms, as in an electride, count as an atom's unless the density has a maximum there.", "The values leave out spin–orbit coupling."], "structure": {"cell": {"a": 5.427, "b": 13.879, "c": 3.64}, "sites": [["Pd", "2a", 0, 0, 0], ["Pt", "2c", 0, 0.5, 0], ["Pt", "4g", 0.0598, 0.2662, 0], ["Pt", "4h", 0.2286, 0.1312, 0.5], ["Sb", "4h", 0.2451, 0.3843, 0.5]], "relaxed_in": "r²SCAN", "starting_structure": "a calculated one from the Alexandria database"}, "values": {"mean_charges_e": {"Pd": -0.14, "Pt": -0.36, "Sb": 0.98}, "charges_of_unlike_sites_e": {"Pt1": -0.49, "Pt2": -0.36, "Pt3": -0.3}, "mean_basin_volumes_Å3": {"Pd": 15.5, "Pt": 18.0, "Sb": 15.8}}, "ground_state": {"method": "r²SCAN", "program": "our DFT code", "energy_above_hull_meV_per_atom": 101, "magnetic_order": "none"}, "run_times": {"this_property": ["Our DFT code, r²SCAN single point with Bader charges (16 atoms, 330 k-points): 39 s on 16 vCPUs (Intel Xeon)."]}}